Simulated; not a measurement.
{"formula": "Y4ZnIn3", "space_group": "P4/mmm", "property": "optical response and colour of a metal", "method": {"name": "r²SCAN", "program": "dft", "known_error": "In our tests on 21 metals, its reflectance near 633 nm missed the measured one by 4 percentage points in the median, but by 19 to 28 in copper, TiN and AuAl₂, and in an earlier test by 38 in VN."}, "notes": ["The spectrum is that of independent particles, without local fields or spin–orbit coupling. The free electrons' damping isn't calculated, but taken as 0.1 eV. The transitions between bands are smeared by 0.1 eV, and their lifetimes, which would smooth peaks and dips, are left out.", "A reflectance is a flat surface's at normal incidence, and the colour is that of its mirror reflection in daylight. They and ε are means over polarisations. The film is free-standing and has that mean ε, and the sunlight is AM1.5G. The sphere is far smaller than the wavelength, and a value for a range is a mean over photon energy.", "The lowest plasmon is taken as the first energy at which ε₁ rises through zero with an ε₂ under 2, or under 5 if that zero is sharp. The strongest peak of energy loss can lie far higher. Over 8 eV ε₁ often grazes zero, so the plasmon can be many eV wide, and another zero could have counted. Its energy hasn't been tested against measurement."], "structure": {"cell": {"a": 3.622, "c": 15.507}, "sites": [["Y", "2g", 0, 0, 0.1108], ["Y", "2g", 0, 0, 0.3693], ["Zn", "1c", 0.5, 0.5, 0], ["In", "1d", 0.5, 0.5, 0.5], ["In", "2h", 0.5, 0.5, 0.2382]], "relaxed_in": "r²SCAN", "starting_structure": "a calculated one from the Alexandria database"}, "values": {"unscreened_plasma_energy_of_free_electrons_eV": 3.11, "least_unscreened_plasma_energy_over_polarisations_eV": 2.51, "polarisation_of_plasmon_and_onset": "across c", "lowest_plasmon_eV": 12.55, "interband_onset_eV": null, "reflectance_percent": {"450 nm": 60, "550 nm": 57, "633 nm": 58, "650 nm": 58}, "permittivity_at_633_nm": {"ε1": -1.5, "ε2": 24}, "interband_ε2": {"0.5 eV": 22, "0.75 eV": 26, "1 eV": 30, "1.25 eV": 31, "1.5 eV": 32, "2 eV": 23, "3 eV": 13, "5 eV": 5.5}, "plasmonic_quality_−ε1/ε2_at_633_nm": 0.06, "colour_CIELAB": {"L*": 80, "a*": 0, "b*": -2, "C*": 2}, "sunlight_absorbed_by_an_opaque_piece_percent": 42, "daylight_through_a_10_nm_film_percent": 19, "width_of_hyperbolic_range_eV": 0.0, "absorption_of_a_small_sphere_in_water_um2_per_um3": {"400 to 700 nm": 14, "700 to 1350 nm": 3.9}, "mean_interband_ε2_from_800_to_2500_nm": 29}, "ground_state": {"method": "r²SCAN", "program": "dft", "energy_above_hull_meV_per_atom": 27, "magnetic_order": "none"}, "notes_on_the_results": {"notes": ["The free electrons' plasma energy is 3.11 eV (3.4 across c and 2.5 along c). The plasmon is given for light polarised across c, where the crystal conducts best. That polarisation's ε₁ first rises through zero at 0.58 eV, but with an ε₂ of 16 that is too damped to count as a plasmon. The lowest zero that is sharp, or has little loss, is the plasmon at 12.55 eV.", "Up to 8 eV, the mean ε₂ of the transitions between bands has local peaks of 32 at 1.5 eV and 6.8 at 6.0 eV. For light polarised across c, the ε₂ of the transitions between bands is already over 1 at 0.3 eV, the lowest energy that is looked at, so no onset is given. A clear window, in which it stays under 1 just above the plasmon, is looked for only where the plasmon lies under 5 eV.", "The absorption of a small sphere of it in water has no strong, clear peak between 0.5 and 5 eV, but rises to 82 μm² per μm³ by 5 eV. The sphere's plasmon needs ε₁ near −3.5 and a small ε₂.", "From 0.3 eV, the lowest energy that is looked at, to 0.58 eV, ε₁ is negative for one polarisation and positive for another. But to count as hyperbolic it has to be larger in size than ε₂ in both, and no such range is 0.05 eV wide. Within that stretch it comes nearest at 0.36 eV, where ε is −62 + 37i across c and 19 + 59i along c."]}, "run_times": {"this_property": ["r²SCAN single point with independent-particle optics (8 atoms, 288 k-points, 127 bands, k·p interpolation between the k-points): 83 s on 4 vCPUs (AMD EPYC)."]}}